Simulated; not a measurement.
{"material": "P6₃/mmc Ti₂InN(0001) on C2/m NbSb₂(10-1)", "family": "joints between two conductors", "design": {"substrate": "NbSb2", "film": "Ti2InN", "fit": 1}, "method": "One abrupt interface between two stoichiometric slabs in vacuum, at 0 K, with the film strained to the substrate. Indices are on the axes of each space group's standard setting. Each crystal was relaxed beforehand in r²SCAN+rVV10 in VASP. The learned potential PET-MAD ranked its faces and endings, and with D3 chose the arrangement, and but for magnetic metals and some other magnets set the film's thinning and inner displacements and each slab's far face, which DFT holds as they are. r²SCAN+rVV10 in our DFT code (PAW, 480 eV, dipole correction) relaxed up to 6 Å on each side of the interface, and the same atoms of each slab alone, for up to three pairs of endings. The values are those of the pair with the highest work of separation less the cost of its two cuts, which is the potential's less what the bare slabs gain in DFT.", "check_against_measurements": {"summary": "The works were compared with published values for 30 pairs. The 6 pairs of solid elements, whose values rest on estimated surface energies, were 0.27 J/m² off (root mean square), but the 24 of a metal on a carbide, nitride or boride, mostly measured as liquid drops and then raised by 28% (the median by which the solid metals' calculated surface energies exceed their liquids' measured surface tensions), were 1.3 J/m² too high on average, and their differences hardly beat predicting none (1.15 against 1.26 J/m²). The work functions of 41 faces, nearly all of elements, were 0.31 eV off, and 0.11 eV too low on average. Works between other compounds, and the distance, are unchecked. About a fifth of the library was added after this comparison: most of its magnets, ordered alloys and semimetals, every crystal of over 24 atoms, and those with Pr, Nd or a noble gas.", "properties": {"work of separation": {"bar": "missed, with an error in a change of 1.18 J/m², against a bar of 0.45 and 1.44 for predicting no change", "least_change_taken_as_resolved": "1.45 J/m²"}, "contact potential": {"bar": "missed, with an error in a change of 0.41 eV, against a bar of 0.30 and 0.82 for predicting no change", "least_change_taken_as_resolved": "0.45 eV"}}}, "warnings": ["Nothing tests how far the two crystals would react in time, or whether this interface could be grown. Other faces, endings or oxygen contents can give very different values."], "caution": "Some of these results are doubtful; see the notes after them.", "substrate": {"formula": "NbSb2", "space_group": "C2/m", "lattice_lengths_A": [10.262, 3.658, 8.371], "face": "(10-1)", "cells_in_the_ending": 1, "outer_planes_before_relaxing": "Sb, Sb at 0.7 Å, Nb at 1.3 Å, Nb at 1.9 Å", "on_the_relaxed_bare_face": "each element's outermost atom lies at a depth of 0.0 Å for Sb and 1.3 Å for Nb", "bare_work_function_eV": 4.87}, "film": {"formula": "Ti2InN", "space_group": "P6_3/mmc", "lattice_lengths_A": [3.065, 3.065, 13.999], "face": "(0001)", "cells_in_the_ending": 1, "outer_planes_before_relaxing": "Ti, N at 1.1 Å, Ti at 2.2 Å", "on_the_relaxed_bare_face": "each element's outermost atom lies at a depth of 0.0 Å for Ti, 1.1 Å for N and 4.5 Å for In", "note": "The lattice lengths are the unstrained crystal's, and the bare levels the strained film's.", "bare_work_function_eV": 4.94}, "fit": "12 cells of Ti₂InN(0001) on 3 of NbSb₂(10-1), with [1-210] along [101], in 103.7 Å² and 150 atoms; the film is strained by +3.4% and +2.8% in the plane and −1.9% along its normal", "values": {"work_of_separation_J_per_m2": 2.72, "shortest_distance_across_A": 2.55, "contact_potential_eV": 0.07}, "standard_errors": {}, "definitions": {"work_of_separation_J_per_m2": "The energy to part the interface into two relaxed slabs, with the film still strained.", "shortest_distance_across_A": "The shortest distance between an atom of the substrate and one of the film.", "contact_potential_eV": "The film's work function less the substrate's, on the bare faces that join."}, "search": ["the learned potential PET-MAD, with D3's dispersion, relaxed 32 placings of 2 pairs of endings, and has a work of separation of 3.16 J/m² for this one", "NbSb₂ ends, before relaxing and in one cell of its face, in Sb, Sb at 0.7 Å, Nb at 1.3 Å, Nb at 1.9 Å", "Ti₂InN ends, before relaxing and in one cell of its face, in Ti, N at 1.1 Å, Ti at 2.2 Å"], "other_endings": [], "bonding": "shortest distance across 2.55 Å (Ti–Sb, the film's atom first); contacts within 1.17 times their covalent radii and 0.7 Å of both atoms' shortest: Ti–Sb 15.4 per nm² at 2.55–3.32 Å, Ti–Nb 2.9 per nm² at 3.14–3.42 Å", "structure": {"cell_A": [[0.0, 9.449, 0.0], [-10.974, 0.0, 0.0], [0.0, 0.0, 38.4]], "symbols": "Sb Sb Nb Nb Sb Sb Sb Sb Nb Nb Sb Sb Sb Sb Nb Nb Sb Sb Sb Sb Nb Nb Sb Sb Sb Sb Nb Nb Sb Sb Sb Sb Nb Nb Sb Sb Sb Sb Nb Nb Sb Sb Sb Sb Nb Nb Sb Sb Sb Sb Nb Nb Sb Sb In Ti N Ti In Ti N Ti In Ti N Ti In Ti N Ti In Ti N Ti In Ti N Ti In Ti N Ti In Ti N Ti In Ti N Ti In Ti N Ti In Ti N Ti In Ti N Ti In Ti N Ti In Ti N Ti In Ti N Ti In Ti N Ti In Ti N Ti In Ti N Ti In Ti N Ti In Ti N Ti In Ti N Ti In Ti N Ti In Ti N Ti In Ti N Ti", "substrate_atoms": 54, "positions_from_the_learned_potential_A": [[-5.48, 2.59, 7.13], [-5.48, 6.4, 7.62], [-7.32, 4.45, 8.55], [-3.66, 1.43, 9.08], [-5.48, 8.64, 9.41], [-5.49, 3.19, 10.39], [-7.32, 5.9, 11.01], [-7.31, 0.34, 11.72], [-5.49, 7.7, 12.3], [-5.49, 4.65, 12.91], [-7.35, 2.54, 13.42], [-7.3, 6.46, 14.3], [-5.5, 9.13, 14.87], [-5.47, 3.59, 15.56], [-7.39, 1.52, 16.03], [-3.9, 7.91, 16.94], [-5.42, 5.54, 17.59], [-5.41, 1.14, 17.88], [-1.83, 2.59, 7.13], [-1.82, 6.4, 7.62], [-3.66, 4.45, 8.55], [-10.97, 1.43, 9.08], [-1.82, 8.64, 9.41], [-1.83, 3.19, 10.39], [-3.66, 5.9, 11.01], [-3.66, 0.34, 11.72], [-1.83, 7.7, 12.3], [-1.81, 4.66, 12.96], [-3.62, 2.55, 13.39], [-3.67, 6.46, 14.28], [-1.84, 9.03, 14.84], [-1.78, 3.68, 15.74], [-3.55, 1.51, 15.98], [-10.96, 7.93, 16.85], [-1.88, 6.0, 17.65], [-1.91, 0.34, 17.89], [-9.14, 2.59, 7.13], [-9.14, 6.4, 7.62], [-0.0, 4.45, 8.55], [-7.31, 1.43, 9.08], [-9.14, 8.64, 9.41], [-9.14, 3.19, 10.39], [-0.0, 5.9, 11.01], [-10.97, 0.34, 11.72], [-9.14, 7.7, 12.3], [-9.15, 4.65, 12.96], [-10.97, 2.52, 13.48], [-10.97, 6.46, 14.28], [-9.12, 9.03, 14.87], [-9.19, 3.66, 15.72], [-0.02, 1.45, 16.08], [-7.12, 7.9, 16.99], [-9.18, 5.93, 17.66], [-9.12, 0.4, 17.9], [-1.99, 3.25, 31.27], [-0.17, 3.26, 28.85], [-1.09, 4.84, 27.79], [-2.01, 3.27, 26.74], [-0.18, 3.27, 24.4], [-2.02, 3.27, 22.01], [-1.1, 4.84, 20.94], [-0.2, 3.26, 19.9], [-7.48, 3.25, 31.27], [-5.66, 3.26, 28.85], [-6.58, 4.84, 27.79], [-7.49, 3.27, 26.74], [-5.66, 3.27, 24.4], [-7.49, 3.27, 22.08], [-6.56, 4.87, 21.03], [-5.71, 3.28, 19.92], [-10.22, 1.68, 31.27], [-8.4, 1.69, 28.85], [-9.32, 3.27, 27.79], [-10.24, 1.69, 26.74], [-8.41, 1.7, 24.4], [-10.26, 1.71, 22.05], [-9.36, 3.27, 20.97], [-8.33, 1.73, 20.06], [-1.99, 0.1, 31.27], [-0.17, 0.11, 28.85], [-1.09, 1.69, 27.79], [-2.01, 0.12, 26.74], [-0.18, 0.12, 24.4], [-1.98, 0.12, 22.05], [-1.09, 1.7, 20.96], [-0.11, 0.11, 19.95], [-4.73, 1.68, 31.27], [-2.92, 1.69, 28.85], [-3.83, 3.27, 27.79], [-4.75, 1.69, 26.74], [-2.92, 1.7, 24.4], [-4.74, 1.71, 22.09], [-3.89, 3.28, 20.96], [-2.98, 1.69, 19.97], [-7.48, 0.1, 31.27], [-5.66, 0.11, 28.85], [-6.58, 1.69, 27.79], [-7.49, 0.12, 26.74], [-5.66, 0.12, 24.4], [-7.51, 0.11, 22.12], [-6.54, 1.67, 21.08], [-5.66, 9.44, 20.14], [-10.22, 7.98, 31.27], [-8.4, 7.99, 28.85], [-9.32, 0.12, 27.79], [-10.24, 7.99, 26.74], [-8.41, 8.0, 24.4], [-10.24, 7.98, 22.06], [-9.29, 0.12, 21.1], [-8.43, 7.97, 19.91], [-1.99, 6.4, 31.27], [-0.17, 6.41, 28.85], [-1.09, 7.99, 27.79], [-2.01, 6.42, 26.74], [-0.18, 6.42, 24.4], [-1.99, 6.41, 22.03], [-1.08, 7.99, 20.97], [-0.13, 6.43, 19.89], [-4.73, 7.98, 31.27], [-2.92, 7.99, 28.85], [-3.83, 0.12, 27.79], [-4.75, 7.99, 26.74], [-2.92, 8.0, 24.4], [-4.71, 7.97, 22.11], [-3.8, 0.1, 21.02], [-2.9, 7.98, 19.89], [-7.48, 6.4, 31.27], [-5.66, 6.41, 28.85], [-6.58, 7.99, 27.79], [-7.49, 6.42, 26.74], [-5.66, 6.42, 24.4], [-7.51, 6.4, 22.1], [-6.64, 7.96, 21.12], [-5.68, 6.49, 20.02], [-10.22, 4.83, 31.27], [-8.4, 4.84, 28.85], [-9.32, 6.42, 27.79], [-10.24, 4.84, 26.74], [-8.41, 4.85, 24.4], [-10.27, 4.84, 22.03], [-9.32, 6.41, 21.04], [-8.36, 4.82, 20.0], [-4.73, 4.83, 31.27], [-2.92, 4.84, 28.85], [-3.83, 6.42, 27.79], [-4.75, 4.84, 26.74], [-2.92, 4.85, 24.4], [-4.75, 4.84, 22.06], [-3.82, 6.42, 20.99], [-2.96, 4.88, 19.92]], "relaxed_positions_A": [[-5.48, 2.59, 7.13], [-5.48, 6.4, 7.62], [-7.32, 4.45, 8.55], [-3.66, 1.43, 9.08], [-5.48, 8.64, 9.41], [-5.49, 3.19, 10.39], [-7.32, 5.9, 11.01], [-7.31, 0.34, 11.72], [-5.49, 7.7, 12.3], [-5.49, 4.66, 12.93], [-7.36, 2.56, 13.45], [-7.3, 6.48, 14.3], [-5.51, 9.15, 14.88], [-5.47, 3.63, 15.59], [-7.38, 1.55, 16.07], [-3.88, 7.97, 16.97], [-5.37, 5.56, 17.64], [-5.4, 1.05, 17.91], [-1.83, 2.59, 7.13], [-1.82, 6.4, 7.62], [-3.66, 4.45, 8.55], [-10.97, 1.43, 9.08], [-1.82, 8.64, 9.41], [-1.83, 3.19, 10.39], [-3.66, 5.9, 11.01], [-3.66, 0.34, 11.72], [-1.83, 7.7, 12.3], [-1.81, 4.67, 12.97], [-3.62, 2.57, 13.42], [-3.68, 6.5, 14.28], [-1.84, 9.07, 14.86], [-1.79, 3.72, 15.8], [-3.56, 1.52, 16.0], [-10.96, 7.96, 16.9], [-1.89, 6.04, 17.73], [-1.9, 0.38, 17.94], [-9.14, 2.59, 7.13], [-9.14, 6.4, 7.62], [-0.0, 4.45, 8.55], [-7.31, 1.43, 9.08], [-9.14, 8.64, 9.41], [-9.14, 3.19, 10.39], [-0.0, 5.9, 11.01], [-10.97, 0.34, 11.72], [-9.14, 7.7, 12.3], [-9.16, 4.66, 12.97], [-10.98, 2.55, 13.51], [-10.97, 6.5, 14.28], [-9.11, 9.09, 14.88], [-9.19, 3.72, 15.78], [-0.01, 1.47, 16.12], [-7.13, 7.94, 17.02], [-9.15, 5.98, 17.71], [-9.1, 0.39, 17.94], [-2.0, 3.24, 31.36], [-0.18, 3.25, 28.94], [-1.1, 4.83, 27.88], [-2.01, 3.25, 26.83], [-0.18, 3.26, 24.49], [-2.02, 3.27, 22.09], [-1.1, 4.83, 21.02], [-0.23, 3.25, 19.97], [-7.49, 3.24, 31.36], [-5.67, 3.25, 28.94], [-6.59, 4.83, 27.88], [-7.5, 3.25, 26.83], [-5.67, 3.26, 24.49], [-7.49, 3.27, 22.14], [-6.56, 4.87, 21.07], [-5.71, 3.25, 20.0], [-10.23, 1.66, 31.36], [-8.41, 1.67, 28.94], [-9.33, 3.25, 27.88], [-10.24, 1.68, 26.83], [-8.41, 1.68, 24.49], [-10.26, 1.7, 22.13], [-9.37, 3.27, 21.03], [-8.35, 1.72, 20.12], [-2.0, 0.09, 31.36], [-0.18, 0.1, 28.94], [-1.1, 1.68, 27.88], [-2.01, 0.1, 26.83], [-0.18, 0.11, 24.49], [-1.99, 0.11, 22.12], [-1.1, 1.7, 21.06], [-0.12, 0.12, 20.04], [-4.74, 1.66, 31.36], [-2.93, 1.67, 28.94], [-3.84, 3.25, 27.88], [-4.76, 1.68, 26.83], [-2.93, 1.68, 24.49], [-4.75, 1.71, 22.15], [-3.89, 3.27, 21.03], [-2.98, 1.68, 20.05], [-7.49, 0.09, 31.36], [-5.67, 0.1, 28.94], [-6.59, 1.68, 27.88], [-7.5, 0.1, 26.83], [-5.67, 0.11, 24.49], [-7.51, 0.09, 22.17], [-6.55, 1.65, 21.12], [-5.67, 9.41, 20.2], [-10.23, 7.96, 31.36], [-8.41, 7.97, 28.94], [-9.33, 0.1, 27.88], [-10.24, 7.98, 26.83], [-8.41, 7.98, 24.49], [-10.24, 7.97, 22.12], [-9.31, 0.11, 21.15], [-8.45, 7.98, 19.97], [-2.0, 6.39, 31.36], [-0.18, 6.4, 28.94], [-1.1, 7.98, 27.88], [-2.01, 6.4, 26.83], [-0.18, 6.41, 24.49], [-1.99, 6.4, 22.1], [-1.06, 7.98, 21.03], [-0.13, 6.39, 19.94], [-4.74, 7.96, 31.36], [-2.93, 7.97, 28.94], [-3.84, 0.1, 27.88], [-4.76, 7.98, 26.83], [-2.93, 7.98, 24.49], [-4.69, 7.96, 22.17], [-3.81, 0.1, 21.09], [-2.87, 7.97, 19.94], [-7.49, 6.39, 31.36], [-5.67, 6.4, 28.94], [-6.59, 7.98, 27.88], [-7.5, 6.4, 26.83], [-5.67, 6.41, 24.49], [-7.51, 6.39, 22.15], [-6.66, 7.95, 21.17], [-5.69, 6.51, 20.08], [-10.23, 4.81, 31.36], [-8.41, 4.82, 28.94], [-9.33, 6.4, 27.88], [-10.24, 4.83, 26.83], [-8.41, 4.83, 24.49], [-10.27, 4.83, 22.1], [-9.32, 6.39, 21.08], [-8.38, 4.8, 20.05], [-4.74, 4.81, 31.36], [-2.93, 4.82, 28.94], [-3.84, 6.4, 27.88], [-4.76, 4.83, 26.83], [-2.93, 4.83, 24.49], [-4.75, 4.82, 22.12], [-3.82, 6.4, 21.04], [-2.95, 4.86, 20.0]], "largest_force_eV_per_A": 0.032}, "notes_on_the_results": {"warnings": ["NbSb₂ has few states at its Fermi level, which its faces, strain or doping can therefore move, and it's calculated without spin–orbit coupling."]}, "run_times": ["structure search with the learned potential PET-MAD and D3 (150 atoms): 257 s on 16 vCPUs (AMD EPYC).", "r²SCAN+rVV10 relaxation of a slab in our DFT code, 3 runs (54 to 150 atoms): 43 to 308 s each on 16 vCPUs (AMD EPYC).", "r²SCAN+rVV10 single point of a slab in our DFT code, 2 runs (96 to 150 atoms): 142 to 352 s each on 60 vCPUs (AMD EPYC).", "r²SCAN+rVV10 single point of a slab in our DFT code (54 atoms): 156 s on 16 vCPUs (Intel Xeon)."]}